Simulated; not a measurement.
{"formula": "PtCuAl", "space_group": "Fdd2", "property": "electric field gradients and quadrupole couplings", "method": {"name": "r²SCAN", "program": "dft", "known_error": "These runs use's own PAW data, which differ from the ground state's."}, "notes": ["The gradients are for atoms at rest. Vzz is the tensor's principal value of largest size. A coupling is the size of eQVzz/h, for the isotope's tabulated quadrupole moment Q (Stone, IAEA, INDC(NDS)-0833, 2021).", "Spin–orbit coupling is left out, which can move the gradients at and beside Pt. In our tests it moved some heavy elements' by next to nothing, and Bi's in Bi₂Se₃ by over half.", "We haven't compared a gradient at Pt with measurement, so the known error doesn't cover it."], "caution": "Some of these results are doubtful; see the notes after them.", "structure": {"cell": {"a": 4.696, "b": 8.809, "c": 7.837}, "sites": [["Pt", "8a", 0, 0, 0], ["Cu", "8a", 0, 0, 0.3355], ["Al", "8a", 0, 0, 0.6662]], "relaxed_in": "r²SCAN", "starting_structure": "a calculated one from the Alexandria database"}, "values": {"sites": {"Pt": {"Vzz_1e21_V_per_m2": -9.82, "asymmetry": 0.72, "Vzz_axis": "at 39° to its shortest bond (to Cu)"}, "Cu": {"Vzz_1e21_V_per_m2": -3.83, "asymmetry": 0.99, "isotope": "63Cu", "quadrupole_coupling_size_MHz": 20.4, "highest_NQR_line_MHz": 11.7}, "Al": {"Vzz_1e21_V_per_m2": 1.3, "asymmetry": 0.91, "isotope": "27Al", "quadrupole_coupling_size_MHz": 4.61, "highest_NQR_line_MHz": 1.24}}}, "ground_state": {"method": "r²SCAN", "program": "dft", "energy_above_hull_meV_per_atom": 75, "magnetic_order": "none"}, "notes_on_the_results": {"notes": ["By Löwdin's projections in the DFT code, Pt's d orbitals hold 9.13 electrons, and dxy + dx²−y² − (dxz + dyz)/2 − dz² is −0.01, with z along the axis of Vzz. These counts move charge from anions to cations, so they compare only between sites with like neighbours, and to about 0.03 electron. A positive imbalance makes Vzz more positive, but uneven p orbitals, which aren't counted, often outweigh it.", "The gradient at Pt is what is left of large parts that cancel.", "At Cu and Al, a coarser mesh of k-points may change the gradient by up to a quarter, or by 0.04 × 10²¹ V/m² where it is small.", "Where the asymmetry is near 1, Vzz's sign and axis say little."]}, "run_times": {"this_property": ["r²SCAN single point with electric field gradients (6 atoms, 5,324 k-points): 2.4 min on 4 vCPUs (Intel Xeon).", "r²SCAN single point with electric field gradients on a coarser k-mesh as a check (6 atoms, 2,352 k-points): 38 s on 4 vCPUs (Intel Xeon).", "r²SCAN single point (6 atoms, 1,215 k-points): 74 s on 4 vCPUs (Intel Xeon).", "Together these used 17 vCPU-minutes."]}}